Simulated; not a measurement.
{"formula": "LaPtCu2Ga2", "space_group": "Cmmm", "property": "relaxed structure and formation energy", "method": {"name": "r²SCAN", "program": "dft", "known_error": "On alloys and other crystals with few anions or none in our tests, it missed measured formation enthalpies by 0.05 eV per atom and volumes by 1.5% on average. Its competing phases and elements may have used any of our builds. Put on one zero, their energies agreed within 0.13 meV per atom in nine of ten, but about one magnetic run in fifty ended in another state."}, "notes": ["A learned potential took the relaxation's first steps, and DFT finished it. No distortion of lower symmetry was looked for, except any that an order of spins or orbitals brings, so the crystal may be unstable against one.", "The values with spin–orbit coupling rest on a further run, with no atom moved. All the others leave it out.", "The hull is built from a list of measured and predicted phases of these elements, in the same method. Most of those were relaxed by a learned potential and then loosely by DFT, which in a few left the potential's cell as it was.", "In our tests the cohesive energies of 22 transition metals missed by 0.4 eV per atom on average, and a compound carries its elements' errors in proportion.", "The states at the Fermi level are averaged over about 0.1 eV.", "The formation energy is relative to double hcp La, fcc Pt, fcc Cu and α-Ga.", "Our list of phases has no other structure of this formula, so none was compared."], "structure": {"cell": {"a": 5.366, "b": 9.769, "c": 3.949}, "sites": [["La", "2a", 0, 0, 0], ["Pt", "2c", 0.5, 0, 0.5], ["Cu", "4f", 0.25, 0.25, 0.5], ["Ga", "4i", 0, 0.3237, 0]], "relaxed_in": "r²SCAN", "before_relaxation": {"source": "a calculated one from the Open Quantum Materials Database", "space_group": "Cmmm", "cell": {"a": 5.438, "b": 9.642, "c": 4.026}, "sites": [["La", "2a", 0, 0, 0], ["Pt", "2c", 0.5, 0, 0.5], ["Cu", "4f", 0.25, 0.25, 0.5], ["Ga", "4i", 0, 0.3268, 0]]}}, "values": {"formation_energy_eV_per_atom": -0.567, "energy_above_hull_meV_per_atom": 108, "cohesive_energy_eV_per_atom": 4.41, "band_gap_eV": 0.0, "states_at_fermi_level_per_eV_per_atom": 0.55, "unenhanced_sommerfeld_coefficient_mJ_per_K2_per_mol_of_atoms": 1.29, "density_g_per_cm3": 9.64, "volume_Å3_per_atom": 17.25, "magnetic_order": "none", "formation_energy_with_spin_orbit_eV_per_atom": -0.561, "band_gap_with_spin_orbit_eV": 0.0, "states_at_fermi_level_with_spin_orbit_per_eV_per_atom": 0.54, "dimensions_of_bonding": 3, "is_polar": false, "nearest_neighbours_Å": {"Cu–Ga": 2.49, "Pt–Ga": 2.62, "La–Ga": 3.16}, "neighbours": {"La": "6 Ga (2 at 3.16 and 4 at 3.19 Å), 4 Pt at 3.33 Å, 8 Cu at 3.41 Å and 2 La at 3.95 Å", "Pt": "4 Ga at 2.62 Å, 4 Cu at 2.79 Å and 4 La at 3.33 Å [distorted icosahedron]", "Cu": "4 Ga at 2.49 Å, 2 Cu at 2.68 Å, 2 Pt at 2.79 Å and 4 La at 3.41 Å [icosahedron]", "Ga": "4 Cu at 2.49 Å, 2 Pt at 2.62 Å, 2 Ga at 3.04 Å and 3 La (1 at 3.16 and 2 at 3.19 Å)"}, "shortest_distances_of_other_pairs_Å": {"Pt–Pt": 3.95}, "lowest_mixture_of_other_formulas": [{"formula": "LaPtGa2", "space_group": "Cmcm", "share_of_atoms": 0.667, "formation_energy_eV_per_atom": -1.013, "structure_is_by_analogy": true}, {"formula": "Cu", "share_of_atoms": 0.333}], "energy_above_that_mixture_meV_per_atom": 108}, "notes_on_the_results": {"notes": ["No lower state came from starting with parallel or opposed spins."]}, "run_times": {"relaxation_and_ground_state": ["The learned potential PET-MAD, first guess at the structure, which DFT may not use (6 atoms): 16 s on 4 vCPUs (AMD EPYC).", "r²SCAN single point, 10 runs: from 10 s (6 atoms, 360 k-points, light settings) to 37 s (12 atoms, 160 k-points, spin-polarised, light settings) on 4 vCPUs (Intel Xeon), summing to 3.1 min.", "r²SCAN single point, 2 runs (12 atoms, 192 k-points, spin-polarised, light settings): 14 to 16 s each on 16 vCPUs (Intel Xeon).", "r²SCAN relaxation, 2 runs (6 atoms): 10 s (840 k-points, 5 steps) and 11 s (441 k-points, 7 steps) on 16 vCPUs (Intel Xeon).", "r²SCAN single point with band energies (6 atoms, 420 k-points, bands at 325 k-points): 6 s on 16 vCPUs (Intel Xeon).", "r²SCAN single point with density of states (6 atoms, 216 k-points, 1,728-point k-mesh for the density of states): 24 s on 4 vCPUs (Intel Xeon).", "r²SCAN+SOC single point with density of states (6 atoms, 216 k-points, 1,728-point k-mesh for the density of states): 12 s on 16 vCPUs (AMD EPYC).", "Together these used 33 vCPU-minutes."]}}